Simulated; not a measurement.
{"formula": "La6Ge3SeS2", "space_group": "C2/m", "property": "plasma frequency and Fermi velocity", "method": {"name": "r²SCAN+rVV10", "program": "The DFT code and BoltzTraP2 26.3.1", "known_error": "In our tests on 28 metals, its plasma frequencies missed the measured ones by 13% in the median and were mostly too high, most of all in the magnets Fe and FeSn, at 1.7 and 2.6 times the measured."}, "notes": ["BoltzTraP2 interpolated the bands from 9182 irreducible k-points. The sums over the Fermi surface are at 300 K, without spin–orbit coupling. The plasma frequency is Drude's, unscreened. All electrons are taken to have one mean free path λ, which isn't calculated. Correlations that make electrons heavier are left out."], "caution": "Some of these results are doubtful; see the notes after them.", "values": {"plasma_frequency_eV": 1.31, "rms_fermi_velocity_1e5_m_per_s": 3.16, "resistivity_times_mean_free_path_1e-16_ohm_m2": 101, "lowest_plasma_frequency_eV": 1.07, "highest_plasma_frequency_eV": 1.46, "resistivity_times_mean_free_path_along_best_axis_1e-16_ohm_m2": 82.2, "resistivity_times_mean_free_path_along_worst_axis_1e-16_ohm_m2": 155}, "structure": {"cell": {"a": 18.856, "b": 4.339, "c": 8.649, "beta": 102.88}, "sites": [["La", "4i", 0.1665, 0, 0.0835], ["La", "4i", 0.1692, 0, 0.584], ["La", "4i", 0.4997, 0, 0.2436], ["Ge", "2a", 0, 0, 0], ["Ge", "4i", 0.3339, 0, 0.6678], ["Se", "2c", 0, 0, 0.5], ["S", "4i", 0.3328, 0, 0.1661]], "relaxed_in": "r²SCAN+rVV10", "starting_structure": "a calculated one from the Alexandria database"}, "ground_state": {"method": "r²SCAN+rVV10", "program": "dft", "energy_above_hull_meV_per_atom": 32, "magnetic_order": "none"}, "notes_on_the_results": {"notes": ["The plasma frequency is 1.46 eV at 19° from [101], 1.37 along b and 1.07 at 23° from [10−1], with a root mean square of 1.31. On their own k-mesh, these sums have 0.19 states per eV and atom at the Fermi level.", "The resistivity times λ is 82.2 × 10⁻¹⁶ Ω m² at 20° from [101], 90.3 along b and 155 at 22° from [10−1], with a harmonic mean of 101.", "These figures aren't quite converged: between the two densest k-meshes that were used, the lowest, the middle and the highest plasma frequency differ by 0.04, 0.05 and 0.04 eV, and their root mean square by 4%.", "In this method it has few carriers, whose number rests on a slight overlap of the bands, so these figures are only rough.", "The remaining notes are on the crystal's structure and ground state.", "The ground state's bands, in r²SCAN+rVV10, touch or overlap only slightly, and that functional can close a real gap."]}, "run_times": {"this_property": ["r²SCAN+rVV10 single point with band energies, 16 runs (12 atoms, 162 k-points): from 22 s (bands at 69 k-points) to 1.8 min (bands at 1,836 k-points) on 16 vCPUs (AMD EPYC), summing to 17 min.", "BoltzTraP2, band interpolation and Boltzmann transport, 4 runs (12 atoms, 8 bands): from 3 s (69 irreducible k-points) to 10 s (1,171 irreducible k-points) on 4 vCPUs (AMD EPYC), summing to 20 s.", "BoltzTraP2, band interpolation and Boltzmann transport, 2 runs (12 atoms, 8 bands): 33 s (3,554 irreducible k-points) and 3.7 min (9,182 irreducible k-points) on 32 vCPUs (AMD EPYC).", "Together these used 6.7 vCPU-hours."]}}